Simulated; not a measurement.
{"fragment": "RuCp2", "formula": "RuC10H10", "covered_by": "H*, 26 in the cell, or 16.1 a nm²", "abbreviations": {"Cp": "cyclopentadienyl, C5H5"}, "face": "RuAl(100)", "about": "Part of a network of reactions for the thermal atomic layer deposition of RuAl on itself. The slab was cut from the crystal at rev-vdW-DF2's lattice (a = 2.993 Å), and is 8.8 Å thick, with its lowest 57% of atoms held and Al outermost. In rev-vdW-DF2 it had the lowest surface energy of 8 endings of 5 low-index faces that aren't polar, each in its smallest cell, at chemical potentials midway between those of the film's equilibria with its two neighbouring solids. In rev-vdW-DF2's tests of this slab with Cl, CO and an adatom, a finer k-mesh than the energies' moved an energy of adsorption by up to 0.02 eV (0.9%), a wider cell (where the site was the same) by 0.02 eV (0.9%), and more held layers by 0.02 eV (1.2%), where the percentages are of those energies' mean size.", "method": "Plane-wave PAW DFT in our DFT code. rev-vdW-DF2 made the structures and vibrations, from starts that learned potentials proposed, and r²SCAN+rVV10, optB88-vdW and RPBE are single points on those structures. optB88-vdW is close kin to rev-vdW-DF2, so their agreement shows little. RPBE has no dispersion, so it binds large fragments too weakly, to the slab and to each other. A star marks what is adsorbed. Energies are electronic, with no zero-point energy unless they say so. PET-MAD ran with D3 dispersion. The slab is Al72Ru54, with its lowest 72 atoms held, in a cell of 1.61 nm² by 30 Å, with a dipole correction. Its k-mesh is 2×2 shifted for structures and 3×3 for energies, which are extrapolated from a Gaussian smearing of 0.2 eV. Each energy had a search for lower electronic states. rev-vdW-DF2's also tested for a magnet, and the other methods have spin only where it found one. In a bond or a structure the slab's atoms are marked (s) and the layer's (l), and z is from the slab's highest atom under the layer alone. Atoms count as bonded within 1.22 times the sum of their covalent radii plus 0.1 Å, and hollows of different stacking aren't told apart. Wavenumbers are with the slab held still, so by the reduced mass the stretch of a bond to one of its atoms is too low, by up to about half where that atom is much the lighter. The layer is held still too, so the stretch of a heavy atom's bond to one of its light atoms can be several times too low. The layer's copies are spectators, and whatever the equation names is added to them. Every structure has that same count, which stay whole on the slab but are arranged anew, and its energy is taken against the layer alone, as its own search arranged it, which needn't be the lowest way. What is added can squeeze the spectators into the rest of a small cell, which can cost more than on a wide face at this coverage. Only a metal atom that is added, bare or in a complex, may bond to spectators, and not if one of its ligands is their like. Any other bond to one counts as another species, and so as another step. Whether such a layer would form, or last at a process's temperature, isn't tested here.", "the_layer_alone_in_rev-vdW-DF2": {"copies_by_their_bonds": {"H to 1 Ru": 15, "H to 1 Al": 11}}, "known_errors": ["Against 9 binding energies of H, O and small molecules on Ru, Rh and Ir, derived from measurements, the mean absolute error was 0.33 eV (29% of the mean size) in rev-vdW-DF2, 0.49 (43%) in r²SCAN+rVV10, 0.33 (29%) in optB88-vdW and 0.29 (25%) in RPBE. In rev-vdW-DF2, all of them were too strong. RPBE's error is mostly that of NH₃ and two alkanes, which it binds too weakly or not at all. In rev-vdW-DF2, 7 differences between them of over 0.2 eV (0.61 on average) were 25% off, and 100% had the right sign. So rev-vdW-DF2 missed our pass mark (0.2 eV and 25%, with differences under 50% off and 85% right in sign). Trends between faces are barely tested. No measured case had a halogen, a precursor or a large ligand, or was on Mo or a compound.", "In all 26 whole reactions that were checked against tabulated enthalpies (of metal halides, carbonyls and RuO₄), all four methods put the way from the gaseous precursor to the film too far uphill, by a mean 1.6 to 1.9 eV a molecule (47% to 57% of the mean size). Their spread doesn't show this error, and how it's shared among the steps is unknown.", "That check is of clean faces. Among spectators only two values were checked, water's binding among O on Ru and CO's barrier to burning among O on Rh (with 0.44 of a layer, against the measured 0.5), and the mean absolute error was 0.18 eV (20% of the mean size) in rev-vdW-DF2, 0.33 (37%) in r²SCAN+rVV10, 0.18 (21%) in optB88-vdW and 0.27 (30%) in RPBE. These are too few for a pass.", "A lower arrangement may exist. A fragment that is no step's reactant has seldom had such a start.", "Of 161 random states and tops on covered faces, a search twice as long from another seed found one lower by over 0.1 eV for 29 (18%), by 1.12 eV at most, and only a higher one for 25. It found one for 1 of the 2 that had none.", "In 14 random cases with no spin in the narrower cells, VASP's r²SCAN+rVV10 gave the saddles' heights over their two ends within 0.008 eV of this program's on average (1.0% of their mean size), and 0.04 eV at worst."], "search": "The learned potential PET-MAD relaxed 56 starts, and then 72 changes to the lowest. The starts brought the free molecule down onto the layer or into a hole in it, or took its poses from the clean face, so a lower form may lie behind a barrier. Another learned potential relaxed the lowest again. DFT relaxed 5 of the proposed structures.", "reaction": "RuCp2(g) → RuCp2*", "its_energy_eV": {"covered": {"rev-vdW-DF2": -1.69, "r²SCAN+rVV10": -1.65, "optB88-vdW": -1.88, "RPBE": -0.56, "range": "1.32 eV, 91% of their mean size (0.23 eV without RPBE)", "signs": "agree"}, "clean": {"rev-vdW-DF2": -0.54, "r²SCAN+rVV10": -0.59, "optB88-vdW": -0.62, "RPBE": 0.17}}, "rise_from_the_clean_face_eV": {"rev-vdW-DF2": -1.15, "r²SCAN+rVV10": -1.06, "optB88-vdW": -1.26, "RPBE": -0.73, "range": "0.53 eV, 50% of their mean size (0.20 eV without RPBE)", "signs": "agree"}, "in_rev-vdW-DF2": {"bonded": "C to 1 Al", "bonded_on_the_clean_face": "no bond to the slab", "bonds_to_the_slab_Å": {"C10–Al(s)": [2.34]}, "own_bonds_Å": {"Ru1–C2": 2.16, "Ru1–C4": 2.2, "C2–C4": 1.44, "Ru1–C6": 2.19, "C4–C6": 1.44, "Ru1–C8": 2.16, "C6–C8": 1.44, "Ru1–C10": 2.19, "C2–C10": 1.46, "C8–C10": 1.46, "Ru1–C12": 2.19, "Ru1–C14": 2.19, "C12–C14": 1.43, "Ru1–C16": 2.19, "C14–C16": 1.43, "Ru1–C18": 2.18, "C16–C18": 1.43, "Ru1–C20": 2.18, "C12–C20": 1.43, "C18–C20": 1.44}, "bader_charge_e": 0.03, "bader_charges_e": {"Ru1": 0.66, "C2": -0.18, "C4": -0.13, "C6": -0.13, "C8": -0.18, "C10": -0.41, "C12": -0.09, "C14": -0.09, "C16": -0.09, "C18": -0.1, "C20": -0.1}, "work_function_eV": {"the_layer_alone": 5.49, "with_it": 4.37}, "wavenumbers_cm-1": "22 29 44 55 62 78 89 163 180 334 379 393 402 454 466 562 567 583 585 780 792 811 818 820 822 823 830 844 859 887 894 898 901 948 968 992 995 1025 1036 1045 1046 1059 1101 1219 1243 1277 1310 1347 1348 1365 1371 1401 1402 3035 3069 3074 3121 3131 3137 3137 3148 3151 3159", "to_the_nearest_spectators_Å": ["H9–H(l) 2.20", "H3–H(l) 2.22", "H11–H(l) 2.25"], "structure_Å": "Ru1 0.00 0.00 4.20; C2 1.19 -0.17 2.40; H3 2.23 0.18 2.35; C4 0.74 -1.48 2.76; H5 1.39 -2.32 3.01; C6 -0.70 -1.49 2.75; H7 -1.33 -2.35 2.99; C8 -1.16 -0.19 2.39; H9 -2.20 0.15 2.33; C10 0.01 0.64 2.11; H11 0.00 1.74 2.07; C12 1.15 0.89 5.84; H13 2.19 1.18 5.74; C14 0.02 1.72 5.56; H15 0.05 2.74 5.20; C16 -1.17 0.95 5.79; H17 -2.19 1.29 5.65; C18 -0.77 -0.36 6.20; H19 -1.43 -1.19 6.45; C20 0.67 -0.40 6.23; H21 1.28 -1.26 6.51; Al(s) 0.03 0.80 -0.22; H(l) -4.14 0.84 1.55; H(l) 4.19 0.84 1.55; H(l) 0.03 3.02 0.22"}, "notes": ["RuCp2* is bound differently on the clean face (no bond to the slab), so the two faces' values are of unlike states."], "run_times": ["a search for a fragment's layers with the learned potential PET-MAD (164 atoms): 2,407 s on 16 vCPUs (Intel Xeon).", "anneals by molecular dynamics, and relaxations with a learned potential, and not DFT (152 atoms): 103 s on one shared H100.", "relaxations with a learned potential, and not DFT, 2 runs (152 to 173 atoms): 1 s each on one shared H100.", "rev-vdW-DF2 relaxation of a slab in our DFT code, 9 runs (152 to 173 atoms): 57 to 2,443 s each on 16 vCPUs (AMD EPYC, Intel Xeon).", "rev-vdW-DF2 single point on a slab in our DFT code, with a search for lower electronic states, 4 runs (152 to 173 atoms): 43 to 547 s each on 16 vCPUs (AMD EPYC, Intel Xeon).", "a search for a fragment's poses with the learned potential PET-MAD (147 atoms): 1,067 s on 16 vCPUs (AMD EPYC).", "a search for a fragment's poses among spectators with the learned potential PET-MAD (173 atoms): 867 s on 16 vCPUs (AMD EPYC).", "r²SCAN+rVV10 single point on a slab in our DFT code, with a search for lower electronic states, 2 runs (152 to 173 atoms): 619 to 723 s each on 16 vCPUs (Intel Xeon).", "optB88-vdW single point on a slab in our DFT code, with a search for lower electronic states, 2 runs (152 to 173 atoms): 94 to 168 s each on 16 vCPUs (AMD EPYC, Intel Xeon).", "RPBE single point on a slab in our DFT code, with a search for lower electronic states, 2 runs (152 to 173 atoms): 95 to 112 s each on 16 vCPUs (Intel Xeon).", "rev-vdW-DF2 force constants of an adsorbate by finite differences in our DFT code, 4 runs (173 atoms): 833 to 1,330 s each on 16 vCPUs (AMD EPYC, Intel Xeon)."]}